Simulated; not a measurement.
{"formula": "Zn2SnSiAs4", "space_group": "I-42m", "property": "orbital make-up of the electronic states", "method": {"name": "r²SCAN, with Löwdin's projections of the states", "program": "our DFT code", "known_error": "In our tests on 61 crystals, our DFT code and VASP agreed within 0.05 eV on a centre and 1 point on a share nine times in ten, but another choice of orbitals often changes a share by 10 to 60% of itself, and typically moves a centre by 0.1 eV, or by 0.3 for an early metal's d and 0.7 for a metal's p."}, "notes": ["Our DFT code projects the states on free atoms' orbitals, made orthogonal by Löwdin's method, and our own script averages over energy, so counts and shares are approximate.", "A shell's centre is the mean energy of the middle 80% of its filled states, over all its element's atoms, and its marks are the means around their 10% and 90% points. Its count includes its share of the bonds, so a formally empty shell has one too.", "In our tests against measurement (in arXiv:1505.05245 and arXiv:2007.11150), r²SCAN put the d states of Zn and Cd 1.6 to 3.2 eV too high.", "Energies are from the valence-band top, and states are counted down to −17 eV. A shell may have gaps between its marks, so its centre is a mean and needn't be a level. Weight in a distant band can pull a mark far out, and the centre too.", "The shares of the highest filled and the lowest empty state are means over any states that are degenerate with them. Those within 0.3 eV can differ, since a flatter band nearby can outweigh that state.", "The rest of the states lies in shells that aren't named, such as most elements' outer s, or in no orbital, as between the atoms. Most metals' empty p shells aren't projected on, so their neighbours' counts and shares take in part of that weight.", "These states are calculated without spin–orbit coupling, which would split Sn 5p."], "caution": "The crystal's structure or ground state is in some doubt; see the notes after the results.", "values": {"filled_shells": {"Zn 3d": {"electrons_per_atom": 10.0, "centre_eV": -7.01, "lower_mark_eV": -7.3, "upper_mark_eV": -6.6}, "Sn 5s": {"electrons_per_atom": 1.3, "centre_eV": -8.06, "lower_mark_eV": -12.2, "upper_mark_eV": -5.2}, "Sn 5p": {"electrons_per_atom": 2.2, "centre_eV": null, "lower_mark_eV": null, "upper_mark_eV": -1.8}, "Si 3p": {"electrons_per_atom": 2.4, "centre_eV": null, "lower_mark_eV": null, "upper_mark_eV": -2.2}, "As 4s": {"electrons_per_atom": 1.7, "centre_eV": -11.04, "lower_mark_eV": -12.7, "upper_mark_eV": -5.2}, "As 4p": {"electrons_per_atom": 4.0, "centre_eV": -3.02, "lower_mark_eV": -6.7, "upper_mark_eV": -0.9}}, "shares_within_0.3_eV_of_the_valence_band_top_percent": {"As 4p": 87, "Zn 3d": 3, "Sn 5p": 2, "Si 3p": 2, "As 4s": 1, "the rest": 5}, "shares_within_0.3_eV_of_the_conduction_band_bottom_percent": {"As 4p": 38, "Sn 5s": 23, "As 4s": 13, "Si 3p": 6, "Sn 5p": 5, "the rest": 14}, "shares_of_the_highest_filled_state_percent": {"As 4p": 90, "Zn 3d": 3, "Sn 5p": 2, "Si 3p": 1, "the rest": 4}, "shares_of_the_lowest_empty_state_percent": {"As 4p": 37, "Sn 5s": 25, "As 4s": 14, "Si 3p": 6, "Sn 5p": 4, "the rest": 15}}, "structure": {"cell": {"a": 5.702, "c": 11.432}, "sites": [["Zn", "4d", 0, 0.5, 0.25], ["Sn", "2a", 0, 0, 0], ["Si", "2b", 0, 0, 0.5], ["As", "8i", 0.2297, 0.2297, 0.3697]], "relaxed_in": "r²SCAN", "starting_structure": "a calculated one from the Alexandria database"}, "ground_state": {"method": "r²SCAN", "program": "our DFT code", "energy_above_hull_meV_per_atom": 15, "magnetic_order": "none"}, "notes_on_the_results": {"notes": ["Part of Sn 5p lies far down, among the s bands, which pull its lower mark down to −11.5 eV, and can pull its centre too, which comes out at −4.38 eV, so neither is given as a value.", "Part of Si 3p lies far down, among the s bands, which pull its lower mark down to −11.5 eV, and can pull its centre too, which comes out at −5.23 eV, so neither is given as a value.", "The remaining notes are on the crystal's structure and ground state.", "In r²SCAN, a gap as narrow as this crystal's is often half the real one, or less."]}, "run_times": {"this_property": ["Our DFT code, r²SCAN single point with density of states (8 atoms, 6×6×6 k-mesh, 11×11×11 k-mesh for the density of states): 17 s on 16 vCPUs (AMD EPYC)."]}}